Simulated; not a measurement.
{"formula": "VWMn2", "space_group": "P4/mmm", "property": "relaxed structure and formation energy", "method": {"name": "r²SCAN", "program": "dft", "known_error": "On magnetic metals in our tests, it missed measured formation enthalpies by 0.08 eV per atom and volumes by 2% on average. Its competing phases and elements may have used any of our builds. Put on one zero, their energies agreed within 0.13 meV per atom in nine of ten, but about one magnetic run in fifty ended in another state."}, "notes": ["A learned potential took the relaxation's first steps, and DFT finished it. No distortion of lower symmetry was looked for, except any that an order of spins or orbitals brings, so the crystal may be unstable against one.", "The values with spin–orbit coupling rest on a further run, with no atom moved and the spins started along c. All the others leave it out.", "The hull is built from a list of measured and predicted phases of these elements, in the same method. Most of those were relaxed by a learned potential and then loosely by DFT, which in a few left the potential's cell as it was.", "In our tests the cohesive energies of 22 transition metals missed by 0.4 eV per atom on average, and a compound carries its elements' errors in proportion.", "The states at the Fermi level are averaged over about 0.1 eV.", "The formation energy is relative to bcc V, bcc W and antiferromagnetic δ-Mn (lower in r²SCAN than its usual form).", "Our list of phases has no other structure of this formula, so none was compared.", "r²SCAN can give a metal moments that are too large, or that the real one lacks, and can choose the wrong order."], "structure": {"cell": {"a": 2.957, "c": 6.141}, "sites": [["V", "1a", 0, 0, 0], ["W", "1b", 0, 0, 0.5], ["Mn", "2h", 0.5, 0.5, 0.2402]], "relaxed_in": "r²SCAN", "before_relaxation": {"source": "a calculated one from the Alexandria database", "space_group": "P4/mmm", "cell": {"a": 2.92, "c": 5.955}, "sites": [["V", "1a", 0, 0, 0], ["W", "1b", 0, 0, 0.5], ["Mn", "2h", 0.5, 0.5, 0.2354]]}}, "values": {"formation_energy_eV_per_atom": 0.036, "energy_above_hull_meV_per_atom": 157, "cohesive_energy_eV_per_atom": 4.74, "band_gap_eV": 0.0, "states_at_fermi_level_per_eV_per_atom": 0.77, "unenhanced_sommerfeld_coefficient_mJ_per_K2_per_mol_of_atoms": 1.82, "density_g_per_cm3": 10.66, "volume_Å3_per_atom": 13.42, "magnetic_order": "ferrimagnetic", "kind_of_order_is_decided_in_this_method": true, "net_moment_μB_per_formula_unit": 1.71, "formation_energy_with_spin_orbit_eV_per_atom": 0.039, "band_gap_with_spin_orbit_eV": 0.0, "states_at_fermi_level_with_spin_orbit_per_eV_per_atom": 0.76, "dimensions_of_bonding": 3, "is_polar": false, "nearest_neighbours_Å": {"V–Mn": 2.56, "W–Mn": 2.63}, "neighbours": {"V": "8 Mn at 2.56 Å, 4 V at 2.96 Å and 2 W at 3.07 Å", "W": "8 Mn at 2.63 Å, 4 W at 2.96 Å and 2 V at 3.07 Å", "Mn": "4 V at 2.56 Å, 4 W at 2.63 Å and 5 Mn (1 at 2.95 and 4 at 2.96 Å)"}, "lowest_mixture_of_other_formulas": [{"formula": "VMn2", "space_group": "I4/mmm", "share_of_atoms": 0.75, "formation_energy_eV_per_atom": -0.161, "structure_is_by_analogy": true}, {"formula": "W", "share_of_atoms": 0.25}], "energy_above_that_mixture_meV_per_atom": 157}, "run_times": {"relaxation_and_ground_state": ["The learned potential PET-OMat, first guess at the structure, which DFT may not use (4 atoms): 7 s on 4 vCPUs (AMD EPYC).", "r²SCAN single point, 6 runs (spin-polarised): from 16 s (4 atoms, 192 k-points) to 4.8 min (8 atoms, 288 k-points, light settings) on 4 vCPUs (Intel Xeon), summing to 14 min.", "r²SCAN relaxation, 2 runs (4 atoms): 18 s (648 k-points, 7 steps) and 28 s (810 k-points, spin-polarised, 8 steps) on 4 vCPUs (Intel Xeon).", "r²SCAN relaxation, 4 runs: from 5 s (4 atoms, 4,096 k-points, 5 steps) to 13 s (4 atoms, 3,872 k-points, spin-polarised, 5 steps) on 16 vCPUs, summing to 38 s.", "r²SCAN single point, 16 runs: from 7 s (4 atoms, 576 k-points, light settings) to 49 s (8 atoms, 864 k-points, spin-polarised) on 4 vCPUs (Intel Xeon), summing to 5.5 min.", "r²SCAN single point with band energies (4 atoms, 3,872 k-points, bands at 364 k-points, spin-polarised): 15 s on 16 vCPUs (Intel Xeon).", "r²SCAN single point with density of states (4 atoms, 2,744 k-points, spin-polarised): 31 s on 4 vCPUs (Intel Xeon).", "r²SCAN+SOC single point with density of states (4 atoms, 2,744 k-points): 11 s on 16 vCPUs (AMD EPYC).", "Together these used 99 vCPU-minutes."]}}